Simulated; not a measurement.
{"formula": "Ba2Cr2OSe2F2", "space_group": "I4/mmm", "property": "magnetic moments under pressure", "method": {"name": "r²SCAN, from cells of slightly less and more volume with the shape and atoms relaxed, at 0 K", "program": "dft", "known_error": "In our tests of r²SCAN on three strongly magnetic metals, the net moment's fall with pressure was within 12% of the measured one in two of them, but three times too small in YFe₂, and in 29 crystals whose d ln m/d ln V was 1 or more, another meta-GGA found no magnetic order in half, and typically differed by a factor of two in the rest."}, "notes": ["The remaining notes are on the crystal's structure and ground state.", "Without a U, r²SCAN can turn an insulating oxide or halide with moments into a metal.", "r²SCAN can give a metal moments that are too large, or that the real one lacks, and can choose the wrong order.", "r²SCAN puts the magnetic metals Cr, Fe and Co too low in energy beside many of their compounds, so this crystal's energy above the hull may be too high."], "caution": "Some of these results are doubtful; see the notes after them.", "values": {"log_moment_slope_with_log_volume": 0.19, "hydrostatic_bulk_modulus_GPa": 66.1}, "structure": {"cell": {"a": 4.17, "c": 20.024}, "sites": [["Ba", "4e", 0, 0, 0.1705], ["Cr", "4c", 0, 0.5, 0], ["O", "2a", 0, 0, 0], ["Se", "4e", 0, 0, 0.4099], ["F", "4d", 0, 0.5, 0.25]], "relaxed_in": "r²SCAN", "starting_structure": "a calculated one from the Open Quantum Materials Database"}, "ground_state": {"method": "r²SCAN", "program": "dft", "energy_above_hull_meV_per_atom": 52, "magnetic_order": "antiferromagnetic"}, "notes_on_the_results": {"notes": ["With 2% less and more volume (steps of 0.02 in ln V), and the shape and atoms relaxed, in the same magnetic order, the pressure changes by +1.38 and −1.27 GPa, which is a bulk modulus of 66.1 GPa. Each 1% of volume changes a by 0.21% and c by 0.58%.", "The integral of the spin density's size, which is 0.85 μB per atom, changes by −0.39% when squeezed and by +0.38% when stretched, so d ln m/d ln V is 0.19.", "Its elastic constants didn't settle whether the structure is mechanically stable, and these results are for it with its symmetry kept."]}, "run_times": {"this_property": ["r²SCAN relaxation in a fixed cell, 5 runs (9 atoms, 576 k-points, spin-polarised): from 20 s (2 steps) to 45 s (4 steps) on 16 vCPUs, summing to 2.9 min."]}}